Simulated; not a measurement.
{"formula": "Th3In5", "space_group": "Cmcm", "property": "orbital make-up of the electronic states", "method": {"name": "r²SCAN, with Löwdin's projections of the states", "program": "our DFT code", "known_error": "In our tests on 61 crystals, our DFT code and VASP agreed within 0.05 eV on a centre and 1 point on a share nine times in ten, but another choice of orbitals often changes a share by 10 to 60% of itself, and typically moves a centre by 0.1 eV, or by 0.3 for an early metal's d and 0.7 for a metal's p."}, "notes": ["Our DFT code projects the states on free atoms' orbitals, made orthogonal by Löwdin's method, and our own script averages over energy, so counts and shares are approximate.", "A shell's centre is the mean energy of the middle 80% of its filled states, over all its element's atoms, and its marks are the means around their 10% and 90% points. Its count includes its share of the bonds, so a formally empty shell has one too.", "Energies are from the Fermi level, and states are counted down to −12 eV, or −17 for Th 6d, In 5s and In 5p. A shell may have gaps between its marks, so its centre is a mean and needn't be a level. Weight in a distant band can pull a mark far out, and the centre too.", "Densities of states are of both spins, and are converged to about 5%, except beside narrow peaks and in dips. Those at the Fermi level are averaged over about 0.1 eV, so beside a steep edge they take in its tail.", "The rest of the states lies in shells that aren't named, such as most elements' outer s, or in no orbital, as between the atoms. Most metals' empty p shells aren't projected on, so their neighbours' counts and shares take in part of that weight.", "The d shell of Th is wide enough to take in part of the neighbours' states, so its weight in the filled states and at the Fermi level can be too high.", "The f shell of Th is empty in the free atom, so its count is mixed in from other states, and its weight in the filled states and at the Fermi level depends much on the projection.", "These states are calculated without spin–orbit coupling, which would split In 5p, Th 5f and Th 6d."], "values": {"filled_shells": {"Th 6d": {"electrons_per_atom": 2.9, "centre_eV": -1.92, "lower_mark_eV": -5.5, "upper_mark_eV": -0.4}, "Th 5f": {"electrons_per_atom": 0.4, "centre_eV": -1.18, "lower_mark_eV": -3.7, "upper_mark_eV": -0.2}, "In 5s": {"electrons_per_atom": 1.1, "centre_eV": -5.52, "lower_mark_eV": -8.1, "upper_mark_eV": -2.7}, "In 5p": {"electrons_per_atom": 2.0, "centre_eV": -2.36, "lower_mark_eV": -6.3, "upper_mark_eV": -0.6}}, "states_at_the_fermi_level_per_eV_per_atom": 0.48, "mean_states_per_eV_per_atom_in_ranges_from_the_fermi_level": {"−1.5 to 0 eV": 0.77, "−0.3 to 0 eV": 0.53, "0 to 0.3 eV": 0.41, "0 to 1.5 eV": 0.98}, "shares_at_the_fermi_level_percent": {"Th 6d": 49, "In 5p": 28, "Th 5f": 17, "In 5s": 3, "the rest": 3}, "states_at_the_fermi_level_per_eV_per_atom_of_its_element": {"Th 6d": 0.62, "Th 5f": 0.21, "In 5s": 0.023, "In 5p": 0.22}}, "structure": {"cell": {"a": 10.309, "b": 8.279, "c": 10.412}, "sites": [["Th", "4c", 0, 0.1338, 0.25], ["Th", "8e", 0.2943, 0, 0], ["In", "4c", 0, 0.52, 0.25], ["In", "8f", 0, 0.1915, 0.5513], ["In", "8g", 0.2085, 0.7848, 0.25]], "relaxed_in": "r²SCAN", "starting_structure": "a calculated one from the Materials Project"}, "ground_state": {"method": "r²SCAN", "program": "our DFT code", "energy_above_hull_meV_per_atom": 0, "magnetic_order": "none"}, "notes_on_the_results": {"notes": ["Within 1.5 eV of the Fermi level the density of states, per eV and atom and averaged over about 0.1 eV, is highest (1.94) at the upper end of that range. Within 1.5 eV of the Fermi level it is lowest (0.34) at +0.30 eV."]}, "run_times": {"this_property": ["Our DFT code, r²SCAN single point with density of states (16 atoms, 144 k-points, 700-point k-mesh for the density of states): 80 s on 16 vCPUs (AMD EPYC)."]}}